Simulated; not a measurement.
{"formula": "LuPdAl", "space_group": "P-62m", "property": "plasma frequency and Fermi velocity", "method": {"name": "r²SCAN", "program": "The DFT code and BoltzTraP2 26.3.1", "known_error": "In our tests on 28 metals, its plasma frequencies missed the measured ones by 13% in the median and were mostly too high, most of all in the magnets Fe and FeSn, at 1.7 and 2.6 times the measured."}, "notes": ["BoltzTraP2 interpolated the bands from 680 irreducible k-points. The sums over the Fermi surface are at 300 K, without spin–orbit coupling. The plasma frequency is Drude's, unscreened. All electrons are taken to have one mean free path λ, which isn't calculated. Correlations that make electrons heavier are left out."], "caution": "The crystal's structure or ground state is in some doubt; see the notes after the results.", "structure": {"cell": {"a": 7.106, "c": 3.89}, "sites": [["Lu", "3f", 0.4146, 0, 0], ["Pd", "1a", 0, 0, 0], ["Pd", "2d", "1/3", "2/3", 0.5], ["Al", "3g", 0.7575, 0, 0.5]], "relaxed_in": "r²SCAN", "starting_structure": "a calculated one from the Materials Project"}, "values": {"plasma_frequency_eV": 4.78, "rms_fermi_velocity_1e5_m_per_s": 5.46, "resistivity_times_mean_free_path_1e-16_ohm_m2": 12.5, "lowest_plasma_frequency_eV": 4.06, "highest_plasma_frequency_eV": 5.97, "resistivity_times_mean_free_path_along_best_axis_1e-16_ohm_m2": 7.87, "resistivity_times_mean_free_path_along_worst_axis_1e-16_ohm_m2": 17.8}, "ground_state": {"method": "r²SCAN", "program": "dft", "energy_above_hull_meV_per_atom": 16, "magnetic_order": "none"}, "notes_on_the_results": {"notes": ["The plasma frequency is 4.06 eV in the ab plane and 5.97 along c, with a root mean square of 4.78. On their own k-mesh, these sums have 0.55 states per eV and atom at the Fermi level.", "The resistivity times λ is 17.8 × 10⁻¹⁶ Ω m² in the ab plane and 7.87 along c, with a harmonic mean of 12.5.", "The remaining notes are on the crystal's structure and ground state.", "The crystal lies 16 meV per atom above another structure of this formula, one built by analogy with a form of TmPdAl, in space group Pnma."]}, "run_times": {"this_property": ["r²SCAN single point with band energies (9 atoms, 360 k-points, bands at 56 k-points): 26 s on 4 vCPUs (AMD EPYC).", "r²SCAN single point with band energies, 6 runs (9 atoms, 360 k-points): from 16 s (bands at 126 k-points) to 29 s (bands at 680 k-points) on 16 vCPUs (AMD EPYC), summing to 2.1 min.", "BoltzTraP2, band interpolation and Boltzmann transport, 4 runs (9 atoms, 6 bands): from 7 s (126 irreducible k-points) to 12 s (680 irreducible k-points) on 4 vCPUs (AMD EPYC), summing to 38 s.", "Together these used 38 vCPU-minutes."]}}